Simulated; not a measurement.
{"material": "amorphous SiO₂/largely crystalline HfO₂ with an oxide layer of 50% Ca and 50% Po", "family": "dipole layers between amorphous silica and largely crystalline hafnia", "design": {"dopant": "Ca", "codopant": "Po", "share": 50}, "added_cations_1e14_per_cm2": {"Ca": 3.63, "Po": 3.63}, "method": "Learned potentials made this structure. NEP89 quenched the two films, and PET-MAD relaxed them, and then, with every mass set to 25 u, melted the middle of the stack at 5000 K, held it at 3200 K for 4.5 ps, cooled it to 1400 K in 9 ps and then to 100 K, and relaxed it. r²SCAN at 500 eV (PAW, Γ point, dipole correction) then relaxed it for up to 12 steps, towards 0.12 eV/Å. Atoms tagged 0 stayed where the potentials put them, and those tagged 2 moved as one body. The undoped stacks' and crystalline oxides' values were calculated beforehand in the DFT code, with the same PAW files. A threshold shift is the vacuum step of a blank, which is the same stack with a layer of HfO₂, less this stack's.", "check_against_measurements": "This method missed its check: for six elements, differences between mean shifts were 0.32 V off, where 0.25 was allowed and predicting no change gives 0.44. That supports a large change's direction, and not its size. The other quantities are unchecked. No measured shift was compared for Ca. No measured shift was compared for Po.", "limits": "There is no silicon channel, gate metal or fixed charge, and the layer was put at the interface by hand. The potentials have no explicit long-range electrostatics. PET-MAD's energies favour large dipoles more than r²SCAN's do, so it probably exaggerates differences between layers. The slab's free faces can set its gap. The melt's height is fixed by an assumed volume for each oxide, which the added thickness mostly repeats.", "note": "This is one small glass. Its step scatters from glass to glass by 0.6 to 1.2 V, depending on the layer, so only the mean of many is a prediction. A state's shares are as the DFT code divides it among the atoms, and another division would give other shares.", "zero_of_the_shifts": "The blank only adds HfO₂ to HfO₂, which should shift nothing, yet its vacuum step lies 0.26 ± 0.05 V from that of the stack with no layer, for an unknown cause. So the zero of these shifts is unsure by about that much, and those from the blank were mostly more negative than the measured ones.", "threshold_shift_of_all_cells_V": {"mean": -0.968, "standard_error": 0.074, "cells": 127, "mean_from_the_stack_with_no_layer": -0.707}, "r2SCAN": {"vacuum_step_hafnia_less_silica_eV": 0.424, "slab_gap_eV": 2.617, "highest_filled_state_shares": {"O": 0.96, "Si": 0.0, "Hf": 0.04, "Po": 0.0, "Ca": 0.0}, "lowest_empty_state_shares": {"O": 0.51, "Si": 0.02, "Hf": 0.04, "Po": 0.42, "Ca": 0.01}, "threshold_shift_V": -1.885, "largest_force_left_eV_per_angstrom": 0.095, "dopants": {"Ca": {"effective_coordination_number": 4.7, "oxygen_bond_angstrom": 2.33, "share_of_its_oxygens_on_Si": 0.24, "share_of_its_oxygens_on_Hf": 0.88}, "Po": {"effective_coordination_number": 4.06, "oxygen_bond_angstrom": 2.104, "share_of_its_oxygens_on_Si": 0.62, "share_of_its_oxygens_on_Hf": 0.44}}, "Si_O_Si_bridges": 39, "oxygens_on_one_Si": 18, "O_O_bonds": 0}, "structure_from_the_learned_potentials": {"cell_angstrom": [10.5, 10.5, 29.0], "elements": "O Si O O O O O O O O O O O Si Si Si O O Si Si O O O O Si Si O Si Si O Si O Si O O O O Si O Si Si O O O Si O O O O O Si O O O O O O O Si O Si O Si O O Si Si Si Si O O O Hf O O Hf Hf O O O O O O O O O O O O Hf O O O Hf O Hf O O O O O O Hf O Hf O O Hf Hf Hf O O Hf O O O Hf Hf O O O O Hf O Hf Hf O Hf O Hf O Hf O O Hf Hf O O O Hf O O O Hf O O Po O O O Po Ca O Ca Ca O Po O O O O Ca O Po", "tags": "01100111000100001100110111110001100100111000001010010110000111100011001111121122222111212221111211212221112211212222112211212122112221122211121211111111111111111111", "positions_angstrom": [[9.02, 7.674, 5.998], [9.139, 5.912, 17.444], [3.084, 7.155, 10.737], [6.569, 7.898, 8.608], [5.704, 0.952, 7.649], [1.764, 5.947, 13.443], [5.479, 8.164, 11.409], [3.172, 1.385, 9.809], [7.184, 9.766, 6.06], [5.627, 4.313, 5.432], [6.888, 3.154, 7.316], [1.414, 0.456, 14.746], [9.786, 10.264, 5.957], [10.114, 6.482, 6.336], [3.222, 9.884, 6.278], [6.782, 3.162, 5.688], [7.666, 5.842, 16.723], [0.195, 7.52, 15.009], [4.653, 4.762, 6.697], [9.652, 3.538, 5.972], [5.392, 6.02, 10.136], [0.56, 7.51, 10.198], [3.261, 10.345, 7.83], [6.101, 2.721, 9.661], [4.57, 6.861, 11.237], [1.85, 6.624, 9.836], [1.351, 10.196, 10.141], [9.845, 7.855, 11.171], [9.175, 4.836, 8.594], [6.327, 1.685, 5.198], [5.993, 0.391, 6.125], [7.083, 9.92, 10.162], [2.634, 1.465, 14.217], [0.166, 2.249, 5.831], [3.303, 5.57, 6.273], [10.362, 3.909, 12.401], [5.41, 5.811, 7.663], [2.508, 6.942, 6.69], [4.789, 0.108, 11.393], [6.319, 2.96, 11.259], [7.751, 8.731, 9.294], [2.224, 7.022, 8.282], [3.272, 8.268, 6.197], [9.987, 6.098, 7.928], [8.67, 9.215, 6.488], [1.891, 0.118, 5.656], [8.484, 7.682, 10.307], [4.352, 3.371, 7.534], [6.93, 9.77, 12.801], [10.084, 5.055, 5.525], [0.534, 0.724, 6.36], [9.597, 4.439, 10.062], [1.067, 7.062, 5.978], [2.714, 1.381, 12.56], [6.651, 4.508, 11.701], [8.748, 9.251, 8.11], [8.274, 3.358, 5.116], [9.363, 3.619, 7.555], [5.638, 2.512, 8.122], [4.798, 2.624, 11.782], [6.087, 9.654, 11.458], [4.559, 6.107, 12.709], [0.422, 4.008, 10.881], [4.597, 10.316, 5.558], [0.81, 0.624, 7.989], [6.348, 6.304, 8.863], [3.79, 1.387, 11.343], [0.724, 7.157, 13.528], [2.168, 0.381, 8.879], [7.698, 5.417, 8.858], [5.209, 4.134, 17.864], [1.563, 5.075, 10.33], [9.146, 10.05, 19.573], [8.382, 0.962, 14.555], [7.327, 9.074, 20.022], [2.022, 0.802, 23.451], [1.982, 9.243, 19.439], [2.256, 2.937, 14.8], [3.771, 7.2, 23.883], [3.771, 10.007, 23.824], [7.27, 10.009, 23.831], [7.272, 1.951, 23.882], [3.771, 4.758, 23.829], [10.164, 2.488, 17.702], [9.911, 2.74, 15.236], [3.09, 7.462, 15.513], [9.011, 4.804, 21.875], [3.953, 0.818, 14.886], [9.02, 7.526, 22.067], [9.02, 0.804, 23.454], [5.52, 10.052, 21.87], [8.567, 1.334, 19.709], [9.646, 7.456, 17.538], [5.358, 9.75, 19.596], [0.162, 8.553, 20.234], [2.021, 6.052, 23.456], [5.829, 1.072, 18.953], [10.383, 5.215, 16.632], [9.01, 10.053, 21.869], [10.278, 1.178, 12.581], [7.269, 4.76, 23.837], [5.52, 4.804, 21.874], [5.522, 0.803, 23.455], [3.251, 0.395, 19.305], [5.606, 2.89, 19.423], [3.747, 8.581, 20.261], [3.771, 1.948, 23.881], [0.272, 3.389, 22.355], [0.992, 3.49, 16.382], [6.566, 4.097, 16.412], [2.019, 4.8, 21.873], [7.237, 3.541, 20.29], [3.773, 8.638, 22.352], [2.022, 2.274, 22.064], [5.521, 7.525, 22.07], [2.018, 10.049, 21.868], [3.298, 5.76, 14.688], [9.061, 2.774, 13.424], [0.269, 10.008, 23.821], [0.272, 7.2, 23.881], [5.323, 5.116, 14.951], [8.726, 10.314, 17.501], [0.272, 8.637, 22.351], [6.618, 2.116, 15.953], [7.271, 3.394, 22.358], [9.082, 3.202, 19.392], [7.273, 7.202, 23.884], [3.772, 3.389, 22.355], [0.436, 3.346, 20.243], [8.621, 1.616, 16.62], [0.273, 1.949, 23.88], [9.02, 6.054, 23.458], [5.524, 2.276, 22.069], [2.349, 5.188, 16.351], [1.243, 7.144, 16.844], [5.522, 6.053, 23.459], [9.021, 2.277, 22.067], [0.27, 4.758, 23.826], [1.869, 8.965, 17.469], [1.976, 1.946, 19.599], [3.733, 3.188, 20.176], [2.021, 7.523, 22.066], [1.732, 6.628, 18.736], [7.271, 8.643, 22.355], [6.163, 9.695, 15.498], [0.813, 2.508, 10.376], [6.227, 0.725, 14.267], [7.664, 4.091, 14.29], [0.662, 0.408, 19.459], [7.57, 2.183, 11.95], [10.41, 9.925, 13.846], [7.369, 8.517, 17.023], [5.341, 8.794, 17.931], [3.908, 9.472, 16.318], [0.157, 6.189, 20.25], [7.784, 3.189, 17.731], [6.628, 5.634, 13.367], [9.737, 9.415, 11.654], [1.335, 8.613, 13.02], [9.135, 5.26, 18.925], [9.911, 6.927, 12.508], [3.193, 4.967, 18.601], [2.196, 2.977, 17.934], [10.128, 0.784, 10.544]]}, "structure_after_r2SCAN": {"cell_angstrom": [10.5, 10.5, 29.0], "elements": "O Si O O O O O O O O O O O Si Si Si O O Si Si O O O O Si Si O Si Si O Si O Si O O O O Si O Si Si O O O Si O O O O O Si O O O O O O O Si O Si O Si O O Si Si Si Si O O O Hf O O Hf Hf O O O O O O O O O O O O Hf O O O Hf O Hf O O O O O O Hf O Hf O O Hf Hf Hf O O Hf O O O Hf Hf O O O O Hf O Hf Hf O Hf O Hf O Hf O O Hf Hf O O O Hf O O O Hf O O Po O O O Po Ca O Ca Ca O Po O O O O Ca O Po", "tags": "01100111000100001100110111110001100100111000001010010110000111100011001111121122222111212221111211212221112211212222112211212122112221122211121211111111111111111111", "positions_angstrom": [[9.02, 7.674, 5.998], [9.399, 5.99, 17.272], [3.115, 7.178, 10.724], [6.569, 7.898, 8.608], [5.704, 0.952, 7.649], [1.893, 6.033, 13.388], [5.537, 8.198, 11.332], [3.187, 1.405, 9.772], [7.184, 9.766, 6.06], [5.627, 4.313, 5.432], [6.888, 3.154, 7.316], [1.543, 0.429, 14.692], [9.786, 10.264, 5.957], [10.114, 6.482, 6.336], [3.222, 9.884, 6.278], [6.782, 3.162, 5.688], [7.915, 5.969, 16.565], [0.368, 7.712, 14.92], [4.653, 4.762, 6.697], [9.652, 3.538, 5.972], [5.402, 6.018, 10.128], [0.574, 7.484, 10.183], [3.261, 10.345, 7.83], [6.133, 2.72, 9.645], [4.61, 6.905, 11.213], [1.883, 6.626, 9.835], [1.367, 10.198, 10.135], [9.865, 7.858, 11.158], [9.175, 4.836, 8.594], [6.327, 1.685, 5.198], [5.993, 0.391, 6.125], [7.141, 9.944, 10.124], [2.766, 1.427, 14.141], [0.166, 2.249, 5.831], [3.303, 5.57, 6.273], [10.521, 3.899, 12.34], [5.41, 5.811, 7.663], [2.508, 6.942, 6.69], [4.839, 0.123, 11.306], [6.378, 2.96, 11.248], [7.766, 8.712, 9.294], [2.224, 7.022, 8.282], [3.272, 8.268, 6.197], [9.987, 6.098, 7.928], [8.67, 9.215, 6.488], [1.891, 0.118, 5.656], [8.497, 7.654, 10.297], [4.352, 3.371, 7.534], [6.981, 9.798, 12.751], [10.084, 5.055, 5.525], [0.534, 0.724, 6.36], [9.634, 4.481, 10.059], [1.067, 7.062, 5.978], [2.755, 1.359, 12.487], [6.672, 4.511, 11.68], [8.748, 9.251, 8.11], [8.274, 3.358, 5.116], [9.363, 3.619, 7.555], [5.638, 2.512, 8.122], [4.856, 2.612, 11.762], [6.138, 9.687, 11.418], [4.672, 6.184, 12.677], [0.491, 3.991, 10.801], [4.597, 10.316, 5.558], [0.81, 0.624, 7.989], [6.348, 6.304, 8.863], [3.842, 1.393, 11.294], [0.854, 7.238, 13.448], [2.168, 0.381, 8.879], [7.698, 5.417, 8.858], [5.49, 4.231, 17.766], [1.633, 5.059, 10.26], [9.464, 10.168, 19.451], [8.603, 0.969, 14.479], [7.647, 9.209, 19.86], [2.351, 0.956, 23.299], [2.292, 9.457, 19.37], [2.442, 2.9, 14.722], [4.1, 7.355, 23.73], [4.1, 10.162, 23.671], [7.599, 10.164, 23.679], [7.602, 2.105, 23.729], [4.101, 4.912, 23.676], [10.44, 2.589, 17.57], [10.124, 2.776, 15.133], [3.31, 7.587, 15.385], [9.34, 4.959, 21.723], [4.122, 0.766, 14.715], [9.349, 7.68, 21.915], [9.35, 0.958, 23.301], [5.849, 10.207, 21.717], [8.823, 1.446, 19.429], [9.922, 7.527, 17.426], [5.672, 9.885, 19.478], [0.479, 8.687, 20.073], [2.351, 6.207, 23.303], [6.124, 1.198, 18.791], [10.594, 5.3, 16.399], [9.339, 10.208, 21.717], [10.41, 1.167, 12.502], [7.598, 4.914, 23.684], [5.849, 4.958, 21.722], [5.852, 0.957, 23.302], [3.561, 0.564, 19.136], [5.914, 2.996, 19.337], [4.05, 8.743, 20.119], [4.1, 2.103, 23.729], [0.601, 3.543, 22.203], [1.234, 3.575, 16.273], [6.826, 4.185, 16.332], [2.348, 4.954, 21.72], [7.556, 3.67, 20.146], [4.102, 8.792, 22.2], [2.351, 2.428, 21.911], [5.851, 7.68, 21.917], [2.348, 10.203, 21.716], [3.5, 5.894, 14.573], [9.225, 2.79, 13.389], [0.598, 10.162, 23.668], [0.601, 7.355, 23.729], [5.538, 5.191, 14.844], [9.065, 10.34, 17.346], [0.601, 8.792, 22.199], [6.87, 2.206, 15.844], [7.6, 3.548, 22.206], [9.388, 3.323, 19.296], [7.602, 7.356, 23.731], [4.101, 3.544, 22.203], [0.749, 3.498, 20.091], [8.88, 1.681, 16.588], [0.602, 2.103, 23.728], [9.349, 6.209, 23.306], [5.853, 2.43, 21.917], [2.585, 5.268, 16.209], [1.486, 7.241, 16.778], [5.852, 6.208, 23.307], [9.351, 2.432, 21.915], [0.599, 4.913, 23.674], [2.158, 9.031, 17.419], [2.289, 2.108, 19.505], [4.034, 3.321, 20.036], [2.35, 7.677, 21.913], [1.929, 6.586, 18.566], [7.6, 8.797, 22.203], [6.411, 9.742, 15.471], [0.786, 2.501, 10.222], [6.426, 0.756, 14.255], [7.889, 4.2, 14.165], [0.957, 0.588, 19.391], [7.659, 2.192, 11.896], [10.53, 9.929, 13.832], [7.643, 8.555, 17.017], [5.62, 8.868, 17.854], [4.161, 9.534, 16.282], [0.372, 6.323, 20.125], [8.083, 3.329, 17.598], [6.802, 5.682, 13.287], [9.735, 9.419, 11.597], [1.406, 8.682, 12.856], [9.415, 5.341, 18.748], [9.97, 6.96, 12.516], [3.478, 5.045, 18.484], [2.462, 3.1, 17.808], [10.152, 0.763, 10.526]]}, "run_times": ["melt and quench of 2 cells with the learned potential PET-MAD, 64 runs (164 atoms): 1,978 to 8,835 s each on 4 vCPUs (AMD EPYC, Intel Xeon).", "r²SCAN relaxation, 127 runs (164 atoms): 495 to 2,556 s each on 16 vCPUs (AMD EPYC, Intel Xeon).", "HSE06 single point, 4 runs (164 atoms): 1,406 to 2,789 s each on 16 vCPUs (Intel Xeon)."]}